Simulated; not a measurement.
{"formula": "AgBr", "space_group": "Fm-3m", "property": "sound speeds, the Debye temperature, and rough estimates of the thermal conductivity", "method": {"name": "Christoffel's equation for sound, starting from the crystal as relaxed in BLYP", "program": "dft", "run_in": "BLYP", "by_quantity": ["Debye temperature, longitudinal speed of sound, transverse speed of sound: BLYP, from the elastic constants"], "in_general": "The elastic constants, from strained cells in the ground state's own method, give the speeds and the Debye temperature. Cahill's model gives the conductivity of a glass, and Slack's formula a rough one for the crystal, with no scattering calculated and the anharmonicity guessed from Poisson's ratio. In our test on 51 measured crystals, with r²SCAN's elastic constants, Slack's was typically off by a factor of 2.6, either way. The ground state's own program gives the stresses. Our own scripts fit the elastic constants to them, and apply the published formulas."}, "values": {"longitudinal_sound_speed_of_a_polycrystal_in_km/s": 2.66, "shear_sound_speed_of_a_polycrystal_in_km/s": 1.11, "Debye_mean_of_the_sound_speeds_in_km/s": 1.25, "highest_sound_speed_in_any_direction_in_km/s": 2.74, "lowest_sound_speed_in_any_direction_in_km/s": 0.93, "acoustic_impedance_of_a_polycrystal_in_MRayl": 15.3, "Debye_temperature_from_the_elastic_constants_in_K": 124, "least_lattice_thermal_conductivity_at_300_K_by_Cahill's_model_in_W/(m_K)": 0.29, "lattice_thermal_conductivity_at_300_K_by_Slack's_formula_in_W/(m_K)": 0.5}, "structure": {"cell": {"a": 6.008}, "sites": [["Ag", "4a", 0, 0, 0], ["Br", "4b", 0.5, 0.5, 0.5]], "relaxed_in": "BLYP", "starting_structure": "a measured one from the Crystallography Open Database"}, "notes_on_the_results": {"notes": ["Sound, from the elastic constants by the DFT code's BLYP: in a polycrystal 2.66 km/s lengthwise and 1.11 in shear, from a bulk modulus of 31.2 GPa, a shear modulus of 7.1 GPa and a density of 5.75 g/cm³. Its acoustic impedance is 15.3 MRayl.", "The three waves' speeds in km/s are 2.57, 1.24 and 1.24 along a. Over all directions they range from 0.93 to 2.74.", "Debye temperature: 124 K, from a mean speed of 1.25 km/s, which is over the single crystal's directions and weights the slowest waves most.", "Cahill's model gives 0.29 W/(m K) at 300 K for the conductivity that its lattice would have as a glass, which is roughly the least that it could have.", "Slack's formula gives 0.5 W/(m K) at 300 K, for 2 atoms in the primitive cell and a Grüneisen parameter of 2.57, which is only guessed from Poisson's ratio, 0.39. No scattering of phonons was calculated."]}, "run_times": {"this_calculation": ["BLYP relaxation in a fixed cell for the elastic constants, 2 runs (2 atoms, 1,024 k-points, 1 step): 2 to 4 s each on 4 vCPUs (Intel Xeon)."]}}